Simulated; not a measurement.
{"material": "amorphous La₀.₈Zr₀.₂O₁.₁₆N₀.₂₉ on 4H-SiC", "family": "amorphous insulators on GaN and silicon carbide", "design": {"channel": "4H-SiC", "host": "La", "guest": "Zr", "share": 0.2, "nitrogen": 0.2}, "what": "one periodic stack of partly crystallised La₀.₈Zr₀.₂O₁.₁₆N₀.₂₉ and 4H-SiC(0001), with two interfaces", "formula": "La28Zr7C120H24N12O50Si120", "method": "Quenched from the melt with the learned potential PET-MAD, and partly relaxed in r²SCAN with the channel's inner planes held. The barriers use this stack's line-up, HSE06 edges for the channel, and dielectric-dependent PBE0 edges for the vibrating glass. The channel is two mirrored halves, whose backs are capped with hydrogen and face each other across a gap.", "check_against_measurements": {"summary": "Barriers for holes were compared with 18 photoemission values from three groups, mostly of simple oxides on GaN. A change of insulator within one group's values was 0.63 eV off, against 1.03 eV for predicting no change, but among the metal oxides alone it was hardly better than predicting no change. Barriers for electrons failed the same check (1.6 eV off, no better than no change), and oxynitrides, the interface's own dipole and the other properties are unchecked.", "properties": {"barrier for holes": {"bar": "missed, with an error in a change of 0.63 eV, where 0.5 was allowed and predicting no change gives 1.03", "least_change_taken_as_resolved": "0.65 eV"}}, "failed": {"barrier for electrons": "an error in a change of 1.63 eV, against a bar of 0.50 and 1.60 for predicting no change"}}, "known_limit": "Against 12 measured cases on GaN and SiC, ten of this method's conduction edges were within about 0.8 eV, as often high as low. MgO's was about 3 eV too low, and that of an oxide of Al and Ti 1.5 eV too high. So a change in the barrier for electrons between insulators was no better than predicting none.", "caveats": ["By our own rule, a cell is partly crystallised if its cations' strongest Bragg peak is over half a perfect crystal's. Glassy ones have 0.15 to 0.4 of it, and some lie between.", "The hybrid's gaps of these glasses can miss those of real films by about 2 eV either way. Silica's is 9.9 eV against a measured 8.9 (Afanas'ev and Stesmans, 2000), and MgO's barriers on GaN are 2.3 eV for holes and 0.1 for electrons, against a measured 1.2 and 2.8 (Supardan and colleagues, 2019)."], "caution": "Some of these results are doubtful; see the notes after them.", "quench_ps": 13.8, "partly_crystallised": true, "strongest_bragg_peak_of_the_cations": 0.624, "barriers_ev": {"electrons": 0.042, "holes": 0.376}, "r2scan_gap_at_one_k_point_ev": 1.672, "largest_force_left_ev_angstrom": 0.169, "structure_from_learned_potential": {"lattice_angstrom": [[9.228, 5.328, 0.0], [-9.228, 5.328, 0.0], [0.0, 0.0, 45.854]], "sites_fractional": [["Si", 0.0037, 0.5056, 0.5979], ["Si", 0.1746, 0.8385, 0.5994], ["Si", 0.9995, 0.0007, 0.6001], ["Si", 0.1685, 0.3436, 0.5982], ["Si", 0.3362, 0.6699, 0.5936], ["Si", 0.335, 0.1699, 0.5987], ["Si", 0.5014, 0.5009, 0.5985], ["Si", 0.6632, 0.8282, 0.5975], ["Si", 0.5047, 0.0012, 0.5981], ["Si", 0.6697, 0.3345, 0.5973], ["Si", 0.83, 0.665, 0.5978], ["Si", 0.8349, 0.1688, 0.599], ["C", 0.1686, 0.6707, 0.5835], ["C", 0.3372, 0.0037, 0.5845], ["C", 0.1664, 0.1705, 0.5856], ["C", 0.3369, 0.5022, 0.5833], ["C", 0.5022, 0.836, 0.5827], ["C", 0.5018, 0.3347, 0.5842], ["C", 0.6657, 0.6652, 0.5832], ["C", 0.8329, 0.9996, 0.5852], ["C", 0.6694, 0.1682, 0.5841], ["C", 0.8354, 0.5015, 0.5838], ["C", 0.0026, 0.8346, 0.5857], ["C", 0.0, 0.3364, 0.5842], ["Si", 0.1669, 0.6675, 0.5425], ["Si", 0.3338, 0.0007, 0.5432], ["Si", 0.1662, 0.1671, 0.5437], ["Si", 0.3341, 0.5002, 0.5423], ["Si", 0.5003, 0.8338, 0.5421], ["Si", 0.5002, 0.3334, 0.543], ["Si", 0.6664, 0.6661, 0.5426], ["Si", 0.8336, 0.0, 0.5435], ["Si", 0.6672, 0.1669, 0.543], ["Si", 0.8336, 0.5001, 0.5428], ["Si", 0.0006, 0.8339, 0.5437], ["Si", 0.9995, 0.3334, 0.5431], ["C", 0.1667, 0.5, 0.5291], ["C", 0.3333, 0.8333, 0.5291], ["C", 0.1667, 1.0, 0.5291], ["C", 0.3333, 0.3333, 0.5291], ["C", 0.5, 0.6667, 0.5291], ["C", 0.5, 0.1667, 0.5291], ["C", 0.6667, 0.5, 0.5291], ["C", 0.8333, 0.8333, 0.5291], ["C", 0.6667, 1.0, 0.5291], ["C", 0.8333, 0.3333, 0.5291], ["C", 0.0, 0.6667, 0.5291], ["C", 0.0, 0.1667, 0.5291], ["Si", 0.1667, 0.5, 0.4878], ["Si", 0.3333, 0.8333, 0.4878], ["Si", 0.1667, 1.0, 0.4878], ["Si", 0.3333, 0.3333, 0.4878], ["Si", 0.5, 0.6667, 0.4878], ["Si", 0.5, 0.1667, 0.4878], ["Si", 0.6667, 0.5, 0.4878], ["Si", 0.8333, 0.8333, 0.4878], ["Si", 0.6667, 1.0, 0.4878], ["Si", 0.8333, 0.3333, 0.4878], ["Si", 0.0, 0.6667, 0.4878], ["Si", 0.0, 0.1667, 0.4878], ["C", 0.1667, 0.6667, 0.4741], ["C", 0.3333, 0.0, 0.4741], ["C", 0.1667, 0.1667, 0.4741], ["C", 0.3333, 0.5, 0.4741], ["C", 0.5, 0.8333, 0.4741], ["C", 0.5, 0.3333, 0.4741], ["C", 0.6667, 0.6667, 0.4741], ["C", 0.8333, 0.0, 0.4741], ["C", 0.6667, 0.1667, 0.4741], ["C", 0.8333, 0.5, 0.4741], ["C", 0.0, 0.8333, 0.4741], ["C", 0.0, 0.3333, 0.4741], ["Si", 0.1667, 0.6667, 0.4329], ["Si", 0.3333, 0.0, 0.4329], ["Si", 0.1667, 0.1667, 0.4329], ["Si", 0.3333, 0.5, 0.4329], ["Si", 0.5, 0.8333, 0.4329], ["Si", 0.5, 0.3333, 0.4329], ["Si", 0.6667, 0.6667, 0.4329], ["Si", 0.8333, 0.0, 0.4329], ["Si", 0.6667, 0.1667, 0.4329], ["Si", 0.8333, 0.5, 0.4329], ["Si", 0.0, 0.8333, 0.4329], ["Si", 0.0, 0.3333, 0.4329], ["C", 1.0, 0.5, 0.4193], ["C", 0.1667, 0.8333, 0.4193], ["C", 0.0, 0.0, 0.4193], ["C", 0.1667, 0.3333, 0.4193], ["C", 0.3333, 0.6667, 0.4193], ["C", 0.3333, 0.1667, 0.4193], ["C", 0.5, 0.5, 0.4193], ["C", 0.6667, 0.8333, 0.4193], ["C", 0.5, 1.0, 0.4193], ["C", 0.6667, 0.3333, 0.4193], ["C", 0.8333, 0.6667, 0.4193], ["C", 0.8333, 0.1667, 0.4193], ["Si", 1.0, 0.5, 0.378], ["Si", 0.1667, 0.8333, 0.378], ["Si", 0.0, 0.0, 0.378], ["Si", 0.1667, 0.3333, 0.378], ["Si", 0.3333, 0.6667, 0.378], ["Si", 0.3333, 0.1667, 0.378], ["Si", 0.5, 0.5, 0.378], ["Si", 0.6667, 0.8333, 0.378], ["Si", 0.5, 1.0, 0.378], ["Si", 0.6667, 0.3333, 0.378], ["Si", 0.8333, 0.6667, 0.378], ["Si", 0.8333, 0.1667, 0.378], ["C", 0.1667, 0.6667, 0.3642], ["C", 0.3333, 0.0, 0.3642], ["C", 0.1667, 0.1667, 0.3642], ["C", 0.3333, 0.5, 0.3642], ["C", 0.5, 0.8333, 0.3642], ["C", 0.5, 0.3333, 0.3642], ["C", 0.6667, 0.6667, 0.3642], ["C", 0.8333, 0.0, 0.3642], ["C", 0.6667, 0.1667, 0.3642], ["C", 0.8333, 0.5, 0.3642], ["C", 0.0, 0.8333, 0.3642], ["C", 0.0, 0.3333, 0.3642], ["H", 0.1667, 0.6667, 0.3409], ["H", 0.3333, 0.0, 0.3409], ["H", 0.1667, 0.1667, 0.3409], ["H", 0.3333, 0.5, 0.3409], ["H", 0.5, 0.8333, 0.3409], ["H", 0.5, 0.3333, 0.3409], ["H", 0.6667, 0.6667, 0.3409], ["H", 0.8333, 0.0, 0.3409], ["H", 0.6667, 0.1667, 0.3409], ["H", 0.8333, 0.5, 0.3409], ["H", 0.0, 0.8333, 0.3409], ["H", 0.0, 0.3333, 0.3409], ["Si", 0.999, 0.5041, 0.9991], ["Si", 0.1738, 0.8429, 0.0001], ["Si", 0.0014, 0.0022, 0.0028], ["Si", 0.1562, 0.3276, 0.0003], ["Si", 0.3264, 0.6608, 0.9985], ["Si", 0.3306, 0.1743, 0.9997], ["Si", 0.499, 0.5042, 0.998], ["Si", 0.6723, 0.8378, 0.9992], ["Si", 0.5005, 0.0004, 0.9993], ["Si", 0.6622, 0.3338, 0.996], ["Si", 0.8342, 0.6699, 0.999], ["Si", 0.8309, 0.1724, 0.0012], ["C", 0.1658, 0.6702, 0.013], ["C", 0.3371, 0.0078, 0.0137], ["C", 0.1651, 0.1685, 0.0152], ["C", 0.3276, 0.4966, 0.013], ["C", 0.4987, 0.8307, 0.0122], ["C", 0.5004, 0.3378, 0.0126], ["C", 0.6684, 0.6703, 0.0131], ["C", 0.8338, 0.0051, 0.0141], ["C", 0.6635, 0.169, 0.0133], ["C", 0.8304, 0.5006, 0.0123], ["C", 0.0015, 0.8342, 0.0138], ["C", 0.9972, 0.3377, 0.0143], ["Si", 0.1665, 0.667, 0.0545], ["Si", 0.3345, 0.0018, 0.0547], ["Si", 0.1667, 0.167, 0.0556], ["Si", 0.3324, 0.4993, 0.0543], ["Si", 0.4997, 0.8324, 0.0541], ["Si", 0.5007, 0.3343, 0.054], ["Si", 0.6667, 0.6669, 0.0544], ["Si", 0.8336, 0.0007, 0.0552], ["Si", 0.6657, 0.1675, 0.0545], ["Si", 0.8322, 0.4996, 0.054], ["Si", 0.0002, 0.8333, 0.055], ["Si", 0.9997, 0.3346, 0.0551], ["C", 0.1667, 0.5, 0.0685], ["C", 0.3333, 0.8333, 0.0685], ["C", 0.1667, 1.0, 0.0685], ["C", 0.3333, 0.3333, 0.0685], ["C", 0.5, 0.6667, 0.0685], ["C", 0.5, 0.1667, 0.0685], ["C", 0.6667, 0.5, 0.0685], ["C", 0.8333, 0.8333, 0.0685], ["C", 0.6667, 1.0, 0.0685], ["C", 0.8333, 0.3333, 0.0685], ["C", 0.0, 0.6667, 0.0685], ["C", 0.0, 0.1667, 0.0685], ["Si", 0.1667, 0.5, 0.1098], ["Si", 0.3333, 0.8333, 0.1098], ["Si", 0.1667, 1.0, 0.1098], ["Si", 0.3333, 0.3333, 0.1098], ["Si", 0.5, 0.6667, 0.1098], ["Si", 0.5, 0.1667, 0.1098], ["Si", 0.6667, 0.5, 0.1098], ["Si", 0.8333, 0.8333, 0.1098], ["Si", 0.6667, 1.0, 0.1098], ["Si", 0.8333, 0.3333, 0.1098], ["Si", 0.0, 0.6667, 0.1098], ["Si", 0.0, 0.1667, 0.1098], ["C", 0.1667, 0.6667, 0.1236], ["C", 0.3333, 0.0, 0.1236], ["C", 0.1667, 0.1667, 0.1236], ["C", 0.3333, 0.5, 0.1236], ["C", 0.5, 0.8333, 0.1236], ["C", 0.5, 0.3333, 0.1236], ["C", 0.6667, 0.6667, 0.1236], ["C", 0.8333, 0.0, 0.1236], ["C", 0.6667, 0.1667, 0.1236], ["C", 0.8333, 0.5, 0.1236], ["C", 0.0, 0.8333, 0.1236], ["C", 0.0, 0.3333, 0.1236], ["Si", 0.1667, 0.6667, 0.1647], ["Si", 0.3333, 0.0, 0.1647], ["Si", 0.1667, 0.1667, 0.1647], ["Si", 0.3333, 0.5, 0.1647], ["Si", 0.5, 0.8333, 0.1647], ["Si", 0.5, 0.3333, 0.1647], ["Si", 0.6667, 0.6667, 0.1647], ["Si", 0.8333, 0.0, 0.1647], ["Si", 0.6667, 0.1667, 0.1647], ["Si", 0.8333, 0.5, 0.1647], ["Si", 0.0, 0.8333, 0.1647], ["Si", 0.0, 0.3333, 0.1647], ["C", 1.0, 0.5, 0.1783], ["C", 0.1667, 0.8333, 0.1783], ["C", 0.0, 0.0, 0.1783], ["C", 0.1667, 0.3333, 0.1783], ["C", 0.3333, 0.6667, 0.1783], ["C", 0.3333, 0.1667, 0.1783], ["C", 0.5, 0.5, 0.1783], ["C", 0.6667, 0.8333, 0.1783], ["C", 0.5, 1.0, 0.1783], ["C", 0.6667, 0.3333, 0.1783], ["C", 0.8333, 0.6667, 0.1783], ["C", 0.8333, 0.1667, 0.1783], ["Si", 1.0, 0.5, 0.2196], ["Si", 0.1667, 0.8333, 0.2196], ["Si", 0.0, 0.0, 0.2196], ["Si", 0.1667, 0.3333, 0.2196], ["Si", 0.3333, 0.6667, 0.2196], ["Si", 0.3333, 0.1667, 0.2196], ["Si", 0.5, 0.5, 0.2196], ["Si", 0.6667, 0.8333, 0.2196], ["Si", 0.5, 1.0, 0.2196], ["Si", 0.6667, 0.3333, 0.2196], ["Si", 0.8333, 0.6667, 0.2196], ["Si", 0.8333, 0.1667, 0.2196], ["C", 0.1667, 0.6667, 0.2334], ["C", 0.3333, 0.0, 0.2334], ["C", 0.1667, 0.1667, 0.2334], ["C", 0.3333, 0.5, 0.2334], ["C", 0.5, 0.8333, 0.2334], ["C", 0.5, 0.3333, 0.2334], ["C", 0.6667, 0.6667, 0.2334], ["C", 0.8333, 0.0, 0.2334], ["C", 0.6667, 0.1667, 0.2334], ["C", 0.8333, 0.5, 0.2334], ["C", 0.0, 0.8333, 0.2334], ["C", 0.0, 0.3333, 0.2334], ["H", 0.1667, 0.6667, 0.2567], ["H", 0.3333, 0.0, 0.2567], ["H", 0.1667, 0.1667, 0.2567], ["H", 0.3333, 0.5, 0.2567], ["H", 0.5, 0.8333, 0.2567], ["H", 0.5, 0.3333, 0.2567], ["H", 0.6667, 0.6667, 0.2567], ["H", 0.8333, 0.0, 0.2567], ["H", 0.6667, 0.1667, 0.2567], ["H", 0.8333, 0.5, 0.2567], ["H", 0.0, 0.8333, 0.2567], ["H", 0.0, 0.3333, 0.2567], ["La", 0.8224, 0.5503, 0.7344], ["O", 0.093, 0.5637, 0.7727], ["O", 0.8376, 0.0239, 0.8544], ["O", 0.847, 0.344, 0.7394], ["Zr", 0.8369, 0.3431, 0.9371], ["La", 0.2458, 0.7863, 0.7402], ["O", 0.1781, 0.3768, 0.633], ["N", 0.1911, 0.9363, 0.8964], ["La", 0.6604, 0.5418, 0.9264], ["La", 0.8947, 0.3663, 0.6688], ["N", 0.4989, 0.5154, 0.9615], ["La", 0.7966, 0.993, 0.7998], ["La", 0.1658, 0.2117, 0.6669], ["N", 0.4963, 0.825, 0.6967], ["O", 0.6399, 0.8064, 0.6322], ["O", 0.5001, 0.9921, 0.9638], ["O", 0.2666, 0.8663, 0.8025], ["O", 0.5959, 0.5393, 0.7424], ["La", 0.2906, 0.8486, 0.8597], ["O", 0.9793, 0.2243, 0.6942], ["La", 0.661, 0.0988, 0.7372], ["Zr", 0.4998, 0.661, 0.7245], ["O", 0.8478, 0.6816, 0.9633], ["O", 0.8302, 0.1944, 0.9065], ["La", 0.3031, 0.3932, 0.9324], ["La", 0.9965, 0.7819, 0.8004], ["O", 0.4546, 0.0981, 0.843], ["La", 0.0366, 0.7331, 0.9304], ["O", 0.6762, 0.3384, 0.6334], ["O", 0.0061, 0.2498, 0.8088], ["O", 0.8272, 0.3321, 0.8478], ["O", 0.9962, 0.9979, 0.636], ["La", 0.0269, 0.2766, 0.86], ["Zr", 0.8764, 0.5367, 0.8619], ["O", 0.0249, 0.0031, 0.7875], ["La", 0.1236, 0.4209, 0.733], ["O", 0.5116, 0.6314, 0.9012], ["Zr", 0.6289, 0.4535, 0.662], ["La", 0.5709, 0.523, 0.7941], ["La", 0.317, 0.6383, 0.6643], ["O", 0.6693, 0.5117, 0.8539], ["N", 0.8725, 0.5073, 0.9049], ["La", 0.4051, 0.0581, 0.6688], ["O", 0.8112, 0.6515, 0.6329], ["O", 0.7818, 0.9839, 0.7489], ["O", 0.3355, 0.1727, 0.6342], ["La", 0.9927, 0.7916, 0.6664], ["N", 0.6641, 0.329, 0.958], ["O", 0.191, 0.8638, 0.9649], ["O", 0.5152, 0.9939, 0.6331], ["O", 0.7325, 0.7561, 0.8106], ["Zr", 0.4451, 0.0768, 0.7957], ["Zr", 0.047, 0.9733, 0.8764], ["N", 0.406, 0.2453, 0.7901], ["N", 0.5557, 0.2903, 0.6918], ["La", 0.4982, 0.7958, 0.9348], ["O", 0.0913, 0.1702, 0.8995], ["O", 0.3132, 0.1847, 0.9646], ["O", 0.3102, 0.6467, 0.9629], ["O", 0.8372, 0.174, 0.6346], ["N", 0.6577, 0.1248, 0.7889], ["La", 0.4036, 0.0936, 0.9313], ["La", 0.6695, 0.7484, 0.8612], ["O", 0.4975, 0.4928, 0.6341], ["O", 0.9646, 0.7722, 0.8527], ["O", 0.8243, 0.5491, 0.6833], ["La", 0.7356, 0.9554, 0.6688], ["O", 0.4181, 0.0384, 0.7493], ["O", 0.8318, 0.1797, 0.9655], ["O", 0.1621, 0.1295, 0.8429], ["La", 0.2904, 0.6296, 0.807], ["La", 0.6553, 0.0875, 0.8655], ["O", 0.1232, 0.2958, 0.9653], ["O", 0.1299, 0.6055, 0.6992], ["O", 0.0915, 0.5935, 0.8459], ["N", 0.3806, 0.6594, 0.7578], ["O", 0.0153, 0.7816, 0.7463], ["Zr", 0.1977, 0.2279, 0.7995], ["O", 0.8477, 0.8532, 0.694], ["O", 0.6981, 0.8595, 0.9637], ["O", 0.8733, 0.8525, 0.9048], ["La", 0.4232, 0.2974, 0.856], ["O", 0.9965, 0.5029, 0.9629], ["N", 0.3447, 0.491, 0.7003], ["La", 0.3931, 0.2574, 0.7323], ["O", 0.18, 0.2519, 0.754], ["O", 0.4742, 0.948, 0.8989], ["La", 0.9989, 0.995, 0.7337], ["N", 0.3277, 0.43, 0.8218], ["O", 0.802, 0.5415, 0.7879], ["La", 0.9198, 0.0556, 0.9381], ["O", 0.0167, 0.5221, 0.6332], ["N", 0.2112, 0.0582, 0.6985], ["O", 0.4493, 0.3125, 0.9058], ["O", 0.5021, 0.8274, 0.8426], ["La", 0.8722, 0.3671, 0.7947], ["O", 0.191, 0.8427, 0.6349]]}, "structure_after_r2scan": {"lattice_angstrom": [[9.228, 5.328, 0.0], [-9.228, 5.328, 0.0], [0.0, 0.0, 45.854]], "sites_fractional": [["Si", 0.0001, 0.503, 0.5976], ["Si", 0.1752, 0.8383, 0.5986], ["Si", 0.9983, 0.9964, 0.6002], ["Si", 0.1642, 0.339, 0.5996], ["Si", 0.3342, 0.668, 0.5887], ["Si", 0.3363, 0.1666, 0.5985], ["Si", 0.5031, 0.4974, 0.5991], ["Si", 0.6599, 0.8238, 0.5979], ["Si", 0.5036, 0.9998, 0.5972], ["Si", 0.6692, 0.3319, 0.5972], ["Si", 0.8293, 0.6625, 0.5982], ["Si", 0.8328, 0.1652, 0.5992], ["C", 0.1674, 0.6684, 0.5833], ["C", 0.3369, 0.002, 0.5837], ["C", 0.166, 0.1684, 0.5864], ["C", 0.3354, 0.4997, 0.5848], ["C", 0.5009, 0.8332, 0.5824], ["C", 0.5012, 0.3326, 0.5842], ["C", 0.665, 0.663, 0.5836], ["C", 0.8309, 0.9958, 0.5857], ["C", 0.669, 0.1662, 0.5838], ["C", 0.8338, 0.4999, 0.5835], ["C", 0.0018, 0.8319, 0.5857], ["C", 0.9989, 0.3341, 0.5846], ["Si", 0.166, 0.6672, 0.5418], ["Si", 0.3339, 0.001, 0.543], ["Si", 0.1657, 0.1665, 0.5441], ["Si", 0.3339, 0.4991, 0.5422], ["Si", 0.5008, 0.834, 0.5414], ["Si", 0.5006, 0.3333, 0.5432], ["Si", 0.6667, 0.6656, 0.5429], ["Si", 0.8332, 0.999, 0.5438], ["Si", 0.6672, 0.167, 0.543], ["Si", 0.833, 0.4996, 0.5429], ["Si", 0.0003, 0.8335, 0.5438], ["Si", 0.9989, 0.3325, 0.5433], ["C", 0.1667, 0.5, 0.5291], ["C", 0.3333, 0.8333, 0.5291], ["C", 0.1667, 1.0, 0.5291], ["C", 0.3333, 0.3333, 0.5291], ["C", 0.5, 0.6667, 0.5291], ["C", 0.5, 0.1667, 0.5291], ["C", 0.6667, 0.5, 0.5291], ["C", 0.8333, 0.8333, 0.5291], ["C", 0.6667, 1.0, 0.5291], ["C", 0.8333, 0.3333, 0.5291], ["C", 0.0, 0.6667, 0.5291], ["C", 0.0, 0.1667, 0.5291], ["Si", 0.1667, 0.5, 0.4878], ["Si", 0.3333, 0.8333, 0.4878], ["Si", 0.1667, 1.0, 0.4878], ["Si", 0.3333, 0.3333, 0.4878], ["Si", 0.5, 0.6667, 0.4878], ["Si", 0.5, 0.1667, 0.4878], ["Si", 0.6667, 0.5, 0.4878], ["Si", 0.8333, 0.8333, 0.4878], ["Si", 0.6667, 1.0, 0.4878], ["Si", 0.8333, 0.3333, 0.4878], ["Si", 0.0, 0.6667, 0.4878], ["Si", 0.0, 0.1667, 0.4878], ["C", 0.1667, 0.6667, 0.4741], ["C", 0.3333, 0.0, 0.4741], ["C", 0.1667, 0.1667, 0.4741], ["C", 0.3333, 0.5, 0.4741], ["C", 0.5, 0.8333, 0.4741], ["C", 0.5, 0.3333, 0.4741], ["C", 0.6667, 0.6667, 0.4741], ["C", 0.8333, 0.0, 0.4741], ["C", 0.6667, 0.1667, 0.4741], ["C", 0.8333, 0.5, 0.4741], ["C", 0.0, 0.8333, 0.4741], ["C", 0.0, 0.3333, 0.4741], ["Si", 0.1667, 0.6667, 0.4329], ["Si", 0.3333, 0.0, 0.4329], ["Si", 0.1667, 0.1667, 0.4329], ["Si", 0.3333, 0.5, 0.4329], ["Si", 0.5, 0.8333, 0.4329], ["Si", 0.5, 0.3333, 0.4329], ["Si", 0.6667, 0.6667, 0.4329], ["Si", 0.8333, 0.0, 0.4329], ["Si", 0.6667, 0.1667, 0.4329], ["Si", 0.8333, 0.5, 0.4329], ["Si", 0.0, 0.8333, 0.4329], ["Si", 0.0, 0.3333, 0.4329], ["C", 1.0, 0.5, 0.4193], ["C", 0.1667, 0.8333, 0.4193], ["C", 0.0, 0.0, 0.4193], ["C", 0.1667, 0.3333, 0.4193], ["C", 0.3333, 0.6667, 0.4193], ["C", 0.3333, 0.1667, 0.4193], ["C", 0.5, 0.5, 0.4193], ["C", 0.6667, 0.8333, 0.4193], ["C", 0.5, 1.0, 0.4193], ["C", 0.6667, 0.3333, 0.4193], ["C", 0.8333, 0.6667, 0.4193], ["C", 0.8333, 0.1667, 0.4193], ["Si", 1.0, 0.5, 0.378], ["Si", 0.1667, 0.8333, 0.378], ["Si", 0.0, 0.0, 0.378], ["Si", 0.1667, 0.3333, 0.378], ["Si", 0.3333, 0.6667, 0.378], ["Si", 0.3333, 0.1667, 0.378], ["Si", 0.5, 0.5, 0.378], ["Si", 0.6667, 0.8333, 0.378], ["Si", 0.5, 1.0, 0.378], ["Si", 0.6667, 0.3333, 0.378], ["Si", 0.8333, 0.6667, 0.378], ["Si", 0.8333, 0.1667, 0.378], ["C", 0.1667, 0.6667, 0.3642], ["C", 0.3333, 0.0, 0.3642], ["C", 0.1667, 0.1667, 0.3642], ["C", 0.3333, 0.5, 0.3642], ["C", 0.5, 0.8333, 0.3642], ["C", 0.5, 0.3333, 0.3642], ["C", 0.6667, 0.6667, 0.3642], ["C", 0.8333, 0.0, 0.3642], ["C", 0.6667, 0.1667, 0.3642], ["C", 0.8333, 0.5, 0.3642], ["C", 0.0, 0.8333, 0.3642], ["C", 0.0, 0.3333, 0.3642], ["H", 0.1667, 0.6667, 0.3409], ["H", 0.3333, 0.0, 0.3409], ["H", 0.1667, 0.1667, 0.3409], ["H", 0.3333, 0.5, 0.3409], ["H", 0.5, 0.8333, 0.3409], ["H", 0.5, 0.3333, 0.3409], ["H", 0.6667, 0.6667, 0.3409], ["H", 0.8333, 0.0, 0.3409], ["H", 0.6667, 0.1667, 0.3409], ["H", 0.8333, 0.5, 0.3409], ["H", 0.0, 0.8333, 0.3409], ["H", 0.0, 0.3333, 0.3409], ["Si", 0.9978, 0.501, 0.9991], ["Si", 0.1734, 0.8403, 0.9998], ["Si", 0.0009, 0.9998, 0.0095], ["Si", 0.1562, 0.3269, 0.9998], ["Si", 0.3261, 0.6597, 0.9985], ["Si", 0.3322, 0.1703, 0.9996], ["Si", 0.4975, 0.5005, 0.9979], ["Si", 0.6714, 0.8339, 0.9994], ["Si", 0.5004, 0.9969, 0.9993], ["Si", 0.6631, 0.3311, 0.9964], ["Si", 0.8308, 0.6647, 0.9991], ["Si", 0.8316, 0.171, 0.0011], ["C", 0.1649, 0.6684, 0.0128], ["C", 0.3366, 0.0044, 0.0136], ["C", 0.1661, 0.1671, 0.015], ["C", 0.3271, 0.4948, 0.0128], ["C", 0.4993, 0.8286, 0.0124], ["C", 0.4999, 0.3346, 0.0126], ["C", 0.6669, 0.6671, 0.0133], ["C", 0.8342, 0.0029, 0.0141], ["C", 0.6638, 0.1658, 0.0133], ["C", 0.8305, 0.4985, 0.0126], ["C", 0.0002, 0.8318, 0.0136], ["C", 0.9977, 0.3358, 0.0142], ["Si", 0.1666, 0.6667, 0.0543], ["Si", 0.335, 0.0012, 0.0546], ["Si", 0.1677, 0.1677, 0.0562], ["Si", 0.332, 0.4991, 0.0541], ["Si", 0.4993, 0.8313, 0.0541], ["Si", 0.501, 0.3336, 0.0539], ["Si", 0.6657, 0.6656, 0.0543], ["Si", 0.8327, 0.0005, 0.056], ["Si", 0.6657, 0.1674, 0.0544], ["Si", 0.8317, 0.4987, 0.054], ["Si", 1.0, 0.832, 0.0557], ["Si", 0.9998, 0.3349, 0.0549], ["C", 0.1667, 0.5, 0.0685], ["C", 0.3333, 0.8333, 0.0685], ["C", 0.1667, 1.0, 0.0685], ["C", 0.3333, 0.3333, 0.0685], ["C", 0.5, 0.6667, 0.0685], ["C", 0.5, 0.1667, 0.0685], ["C", 0.6667, 0.5, 0.0685], ["C", 0.8333, 0.8333, 0.0685], ["C", 0.6667, 1.0, 0.0685], ["C", 0.8333, 0.3333, 0.0685], ["C", 0.0, 0.6667, 0.0685], ["C", 0.0, 0.1667, 0.0685], ["Si", 0.1667, 0.5, 0.1098], ["Si", 0.3333, 0.8333, 0.1098], ["Si", 0.1667, 1.0, 0.1098], ["Si", 0.3333, 0.3333, 0.1098], ["Si", 0.5, 0.6667, 0.1098], ["Si", 0.5, 0.1667, 0.1098], ["Si", 0.6667, 0.5, 0.1098], ["Si", 0.8333, 0.8333, 0.1098], ["Si", 0.6667, 1.0, 0.1098], ["Si", 0.8333, 0.3333, 0.1098], ["Si", 0.0, 0.6667, 0.1098], ["Si", 0.0, 0.1667, 0.1098], ["C", 0.1667, 0.6667, 0.1236], ["C", 0.3333, 0.0, 0.1236], ["C", 0.1667, 0.1667, 0.1236], ["C", 0.3333, 0.5, 0.1236], ["C", 0.5, 0.8333, 0.1236], ["C", 0.5, 0.3333, 0.1236], ["C", 0.6667, 0.6667, 0.1236], ["C", 0.8333, 0.0, 0.1236], ["C", 0.6667, 0.1667, 0.1236], ["C", 0.8333, 0.5, 0.1236], ["C", 0.0, 0.8333, 0.1236], ["C", 0.0, 0.3333, 0.1236], ["Si", 0.1667, 0.6667, 0.1647], ["Si", 0.3333, 0.0, 0.1647], ["Si", 0.1667, 0.1667, 0.1647], ["Si", 0.3333, 0.5, 0.1647], ["Si", 0.5, 0.8333, 0.1647], ["Si", 0.5, 0.3333, 0.1647], ["Si", 0.6667, 0.6667, 0.1647], ["Si", 0.8333, 0.0, 0.1647], ["Si", 0.6667, 0.1667, 0.1647], ["Si", 0.8333, 0.5, 0.1647], ["Si", 0.0, 0.8333, 0.1647], ["Si", 0.0, 0.3333, 0.1647], ["C", 1.0, 0.5, 0.1783], ["C", 0.1667, 0.8333, 0.1783], ["C", 0.0, 0.0, 0.1783], ["C", 0.1667, 0.3333, 0.1783], ["C", 0.3333, 0.6667, 0.1783], ["C", 0.3333, 0.1667, 0.1783], ["C", 0.5, 0.5, 0.1783], ["C", 0.6667, 0.8333, 0.1783], ["C", 0.5, 1.0, 0.1783], ["C", 0.6667, 0.3333, 0.1783], ["C", 0.8333, 0.6667, 0.1783], ["C", 0.8333, 0.1667, 0.1783], ["Si", 1.0, 0.5, 0.2196], ["Si", 0.1667, 0.8333, 0.2196], ["Si", 0.0, 0.0, 0.2196], ["Si", 0.1667, 0.3333, 0.2196], ["Si", 0.3333, 0.6667, 0.2196], ["Si", 0.3333, 0.1667, 0.2196], ["Si", 0.5, 0.5, 0.2196], ["Si", 0.6667, 0.8333, 0.2196], ["Si", 0.5, 1.0, 0.2196], ["Si", 0.6667, 0.3333, 0.2196], ["Si", 0.8333, 0.6667, 0.2196], ["Si", 0.8333, 0.1667, 0.2196], ["C", 0.1667, 0.6667, 0.2334], ["C", 0.3333, 0.0, 0.2334], ["C", 0.1667, 0.1667, 0.2334], ["C", 0.3333, 0.5, 0.2334], ["C", 0.5, 0.8333, 0.2334], ["C", 0.5, 0.3333, 0.2334], ["C", 0.6667, 0.6667, 0.2334], ["C", 0.8333, 0.0, 0.2334], ["C", 0.6667, 0.1667, 0.2334], ["C", 0.8333, 0.5, 0.2334], ["C", 0.0, 0.8333, 0.2334], ["C", 0.0, 0.3333, 0.2334], ["H", 0.1667, 0.6667, 0.2567], ["H", 0.3333, 0.0, 0.2567], ["H", 0.1667, 0.1667, 0.2567], ["H", 0.3333, 0.5, 0.2567], ["H", 0.5, 0.8333, 0.2567], ["H", 0.5, 0.3333, 0.2567], ["H", 0.6667, 0.6667, 0.2567], ["H", 0.8333, 0.0, 0.2567], ["H", 0.6667, 0.1667, 0.2567], ["H", 0.8333, 0.5, 0.2567], ["H", 0.0, 0.8333, 0.2567], ["H", 0.0, 0.3333, 0.2567], ["La", 0.8422, 0.5301, 0.7341], ["O", 0.1204, 0.5431, 0.7739], ["O", 0.8413, 0.9911, 0.8545], ["O", 0.8703, 0.3243, 0.7388], ["Zr", 0.8359, 0.333, 0.9372], ["La", 0.2827, 0.7789, 0.7368], ["O", 0.1706, 0.3678, 0.635], ["N", 0.1813, 0.9073, 0.8947], ["La", 0.6589, 0.5269, 0.927], ["La", 0.9349, 0.3644, 0.6685], ["N", 0.497, 0.5096, 0.9614], ["La", 0.7989, 0.9468, 0.7991], ["La", 0.1803, 0.1928, 0.6662], ["N", 0.5263, 0.8228, 0.6993], ["O", 0.6258, 0.7961, 0.6325], ["O", 0.4976, 0.9839, 0.964], ["O", 0.3038, 0.8457, 0.7989], ["O", 0.6242, 0.523, 0.7459], ["La", 0.3044, 0.8362, 0.8602], ["O", 0.9743, 0.1743, 0.6934], ["La", 0.6859, 0.0725, 0.7359], ["Zr", 0.5543, 0.6758, 0.7271], ["O", 0.8445, 0.6754, 0.9637], ["O", 0.8286, 0.174, 0.9078], ["La", 0.3047, 0.3766, 0.9314], ["La", 0.0455, 0.7519, 0.7993], ["O", 0.469, 0.0793, 0.8415], ["La", 0.0294, 0.7194, 0.93], ["O", 0.6749, 0.3327, 0.6329], ["O", 0.0026, 0.1987, 0.8064], ["O", 0.8514, 0.3195, 0.8466], ["O", 0.9946, 0.9889, 0.6364], ["La", 0.0509, 0.2583, 0.8553], ["Zr", 0.8748, 0.5177, 0.8594], ["O", 0.0295, 0.9603, 0.7861], ["La", 0.1677, 0.4206, 0.7339], ["O", 0.4998, 0.6074, 0.9018], ["Zr", 0.6354, 0.443, 0.6633], ["La", 0.5941, 0.4807, 0.7967], ["La", 0.377, 0.6203, 0.6642], ["O", 0.6608, 0.4759, 0.8514], ["N", 0.8697, 0.4919, 0.9035], ["La", 0.4154, 0.0421, 0.6686], ["O", 0.8104, 0.6497, 0.6335], ["O", 0.7572, 0.9051, 0.7481], ["O", 0.3415, 0.164, 0.6341], ["La", 0.0026, 0.7642, 0.6655], ["N", 0.6687, 0.3263, 0.9585], ["O", 0.1826, 0.8613, 0.9646], ["O", 0.5142, 0.9856, 0.6317], ["O", 0.6251, 0.6989, 0.8108], ["Zr", 0.4697, 0.0578, 0.7942], ["Zr", 0.032, 0.9403, 0.8741], ["N", 0.4129, 0.2173, 0.7901], ["N", 0.558, 0.2753, 0.6911], ["La", 0.5024, 0.7842, 0.9349], ["O", 0.0967, 0.1534, 0.897], ["O", 0.3116, 0.1767, 0.9646], ["O", 0.3108, 0.6476, 0.9629], ["O", 0.8382, 0.167, 0.6348], ["N", 0.6796, 0.0977, 0.7882], ["La", 0.3907, 0.0695, 0.9311], ["La", 0.6589, 0.7165, 0.8615], ["O", 0.4971, 0.487, 0.6349], ["O", 0.9265, 0.7481, 0.8489], ["O", 0.8365, 0.5232, 0.6832], ["La", 0.7696, 0.9481, 0.6678], ["O", 0.4481, 0.0297, 0.7471], ["O", 0.8343, 0.1741, 0.9657], ["O", 0.1611, 0.0828, 0.8406], ["La", 0.3459, 0.6275, 0.8055], ["La", 0.671, 0.0736, 0.8651], ["O", 0.1242, 0.2885, 0.9649], ["O", 0.1586, 0.5708, 0.6965], ["O", 0.0897, 0.6098, 0.8425], ["N", 0.3997, 0.6472, 0.7552], ["O", 0.0439, 0.7564, 0.7448], ["Zr", 0.1989, 0.1884, 0.7978], ["O", 0.8482, 0.814, 0.6946], ["O", 0.7033, 0.8586, 0.9642], ["O", 0.8716, 0.8345, 0.9063], ["La", 0.4102, 0.2594, 0.8564], ["O", 0.9929, 0.4952, 0.9629], ["N", 0.4046, 0.4905, 0.7007], ["La", 0.4136, 0.2484, 0.732], ["O", 0.1887, 0.223, 0.7527], ["O", 0.4826, 0.9436, 0.9002], ["La", 0.0103, 0.9636, 0.7325], ["N", 0.2996, 0.3822, 0.8246], ["O", 0.8318, 0.5257, 0.7906], ["La", 0.9188, 0.0527, 0.935], ["O", 0.0131, 0.527, 0.6325], ["N", 0.2122, 0.031, 0.697], ["O", 0.4483, 0.2936, 0.9062], ["O", 0.5064, 0.8145, 0.8477], ["La", 0.8997, 0.3442, 0.7931], ["O", 0.1962, 0.8432, 0.6338]]}, "definitions": "The barrier for holes is the channel's valence edge less the insulator's, and that for electrons is the insulator's conduction edge less the channel's. By our own rule, the glass's valence edge passes over one filled level for every 20 anions, which in oxides usually puts it 0.2 to 0.7 eV under the highest, and with nitrogen can put it further. Its conduction edge passes over up to as many empty levels that are spread over fewer than ten atoms.", "notes_on_the_results": {"caveats": ["Half or more of this design's stacks partly crystallised, so its mean barriers aren't those of a wholly amorphous insulator."]}, "run_times": ["r²SCAN and HSE06 on the channel's crystal (8 atoms): 8 s on 16 vCPUs (Intel Xeon).", "melt, quench and vibrations of the glass with PET-MAD, 6 runs (98 atoms): 1,315 to 2,232 s each on 4 vCPUs (AMD EPYC).", "r²SCAN relaxation of the glass in the DFT code, 6 runs (98 atoms): 118 to 573 s each on 16 vCPUs (AMD EPYC, Intel Xeon).", "levels of the glass in the DFT code, once with HSE06 and twice with dielectric-dependent PBE0, 6 runs (98 atoms): 279 to 689 s each on 16 vCPUs (AMD EPYC).", "melt and quench of the insulator on the channel with PET-MAD, 10 runs (265 atoms): 795 to 1,283 s each on 16 vCPUs (AMD EPYC, Intel Xeon).", "r²SCAN relaxation of the stack in the DFT code, 10 runs (361 atoms): 235 to 1,020 s each on 16 vCPUs (AMD EPYC, Intel Xeon)."]}